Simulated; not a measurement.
{"formula": "BaGa2B2O7", "space_group": "Cmcm", "property": "Seebeck coefficient against doping and temperature", "of": {"carriers": "electrons"}, "method": {"name": "Boltzmann equation at a constant relaxation time, on r²SCAN's bands with spin–orbit coupling", "program": "The DFT code and BoltzTraP2 26.3.1"}, "notes": ["BoltzTraP2 interpolated the bands from 74 k-points that symmetry leaves distinct, and misses further points near the edges by about 4 meV.", "Each mass is that of one parabolic band with as many electrons and the same conductivity or Seebeck coefficient.", "The values without an axis are for grains of all orientations side by side.", "While one sign of carrier conducts, the coefficient depends on how the relaxation time changes with energy, and not on its length. The second set of values has scattering in proportion to the density of states, which in doped crystals missed measurements by more, nearly always falling short, and sometimes had the wrong sign.", "The highest power factor is sought among the dopings of 10¹⁷ to 10²¹ per cm³ that give the coefficient the carriers' own sign, and leave the Fermi level within 0.5 eV of the gap.", "Doping only moves the Fermi level in the static crystal's bands, which is crude at 10²¹ per cm³. Phonon drag and polarons are left out, and whether the crystal can be so doped or so heated isn't calculated.", "The remaining notes are on the crystal's structure and ground state.", "The gap in r²SCAN is typically 20 to 30% too narrow, by our tests."], "caution": "Some of these results are doubtful; see the notes after them.", "structure": {"cell": {"a": 11.707, "b": 8.73, "c": 5.81}, "sites": [["Ba", "4c", 0, 0.195, 0.25], ["Ga", "8g", 0.2085, 0.9191, 0.25], ["B", "8g", 0.1114, 0.6067, 0.25], ["O", "4c", 0, 0.6662, 0.25], ["O", "8e", 0.1336, 0, 0], ["O", "8g", 0.1336, 0.4531, 0.25], ["O", "8g", 0.1989, 0.7082, 0.25]], "relaxed_in": "r²SCAN", "starting_structure": "a measured one from the Crystallography Open Database"}, "values": {"net_doping_per_cm3": [1e+18, 1e+19, 1e+20, 1e+21], "seebeck_coefficient_microvolt_per_K": {"300 K": [-388, -199, -61, null], "600 K": [-478, -284, -114, null], "900 K": [-532, -336, -155, null]}, "seebeck_coefficient_with_scattering_by_density_of_states_microvolt_per_K": {"300 K": [-339, -157, -38, null], "600 K": [-429, -236, -77, null], "900 K": [-481, -286, -110, null]}, "seebeck_coefficient_by_axis_microvolt_per_K": {"a": {"300 K": [-388, -198, -61, null], "600 K": [-478, -283, -113, null], "900 K": [-531, -335, -154, null]}, "b": {"300 K": [-389, -199, -60, null], "600 K": [-478, -283, -112, null], "900 K": [-532, -335, -154, null]}, "c": {"300 K": [-389, -200, -62, null], "600 K": [-480, -285, -115, null], "900 K": [-534, -337, -156, null]}}, "conductivity_over_relaxation_time_1e18_per_ohm_m_s": {"300 K": [0.063, 0.63, 5.9, null], "600 K": [0.061, 0.61, 5.8, null], "900 K": [0.059, 0.59, 5.7, null]}, "conductivity_over_relaxation_time_by_axis_1e18_per_ohm_m_s": {"a": {"300 K": [0.058, 0.57, 5.4, null], "600 K": [0.056, 0.55, 5.3, null], "900 K": [0.054, 0.54, 5.1, null]}, "b": {"300 K": [0.059, 0.58, 5.5, null], "600 K": [0.057, 0.57, 5.4, null], "900 K": [0.055, 0.55, 5.3, null]}, "c": {"300 K": [0.072, 0.72, 6.9, null], "600 K": [0.071, 0.7, 6.8, null], "900 K": [0.069, 0.69, 6.7, null]}}, "fermi_level_above_the_conduction_band_bottom_eV": {"300 K": [-0.05, 0.02, 0.17, null], "600 K": [-0.16, -0.03, 0.16, null], "900 K": [-0.29, -0.1, 0.13, null]}, "conductivity_mass_in_electron_masses": {"300 K": [0.45, 0.45, 0.47, null], "600 K": [0.46, 0.46, 0.48, null], "900 K": [0.48, 0.48, 0.5, null]}, "seebeck_mass_in_electron_masses": {"300 K": [0.44, 0.44, 0.45, null], "600 K": [0.45, 0.45, 0.45, null], "900 K": [0.45, 0.45, 0.46, null]}, "highest_power_factor_over_relaxation_time_1e10_W_per_m_K2_s": {"300 K": 2.8, "600 K": 7.6, "900 K": 14}, "doping_at_that_power_factor_per_cm3": {"300 K": 3e+19, "600 K": 7e+19, "900 K": 1e+20}, "seebeck_coefficient_at_that_power_factor_microvolt_per_K": {"300 K": -131, "600 K": -135, "900 K": -134}, "gap_of_these_bands_eV": 4.87}, "ground_state": {"method": "r²SCAN", "program": "dft", "energy_above_hull_meV_per_atom": 0, "magnetic_order": "none"}, "notes_on_the_results": {"notes": ["The bands have a gap of 4.87 eV, against a gap of 4.87 eV without spin–orbit coupling.", "Within 0.3 eV of their bottom, the conduction bands have minima at Γ (one valley).", "A null Seebeck coefficient at one doping is where the Fermi level would lie over 0.5 eV beyond the gap, which wasn't calculated."], "on_the_method": {"known_error": "In our only tests with gaps over 1 eV in r²SCAN, on three oxides and TiCoSb, whose gaps reach 2.2 eV, it fell short of all 14 measured coefficients, typically by a third."}}, "run_times": {"this_property": ["r²SCAN+SOC single point with band energies, 3 runs (24 atoms, 36 k-points): from 17 s (bands at 5 k-points) to 37 s (bands at 61 k-points) on 16 vCPUs (AMD EPYC), summing to 83 s.", "BoltzTraP2, band interpolation and Boltzmann transport (24 atoms, 16 bands, 74 irreducible k-points): 7 s on 4 vCPUs (AMD EPYC).", "BoltzTraP2, band interpolation and search for valleys (24 atoms, 16 bands, 74 irreducible k-points): 4 s on 4 vCPUs (AMD EPYC).", "Together these used 23 vCPU-minutes."]}}